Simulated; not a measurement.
{"formula": "NbFePt3", "space_group": "C2/c", "property": "Bader charges", "method": {"name": "r²SCAN, with Bader's analysis of the density", "program": "our DFT code", "known_error": "In our tests on over 100 crystals, our DFT code's and VASP's mean charges of an element differed by 0.01 e in the median, and by about 0.3 e at most, in perchlorates, where our DFT code's match a calculation with all the electrons."}, "notes": ["Sites are numbered by element in the order of the structure's list, and are given only where an element's atoms differ by 0.05 e or more.", "A Bader charge is not an oxidation state: in a salt it's usually smaller, and in an alloy it also counts how the atoms share the space.", "Our own script averages the atoms' charges, and gives any maximum of the density on a bond between two like atoms of a non-metal or metalloid to those atoms.", "Electrons between the atoms, as in an electride, count as an atom's unless the density has a maximum there.", "The values leave out spin–orbit coupling.", "The remaining notes are on the crystal's structure and ground state.", "r²SCAN puts the magnetic metals Cr, Fe and Co too low in energy beside many of their compounds, so one that has been made can seem unstable, most of all where that element is among its competing phases.", "r²SCAN can give a metal moments that are too large, or that the real one lacks, and can choose the wrong order."], "structure": {"cell": {"a": 4.781, "b": 14.087, "c": 4.771, "beta": 109.28}, "sites": [["Nb", "4e", 0, 0.1469, 0.25], ["Fe", "4e", 0, 0.3571, 0.25], ["Pt", "4e", 0, 0.5543, 0.25], ["Pt", "4e", 0, 0.7497, 0.25], ["Pt", "4e", 0, 0.9465, 0.25]], "relaxed_in": "r²SCAN", "starting_structure": "a calculated one from the Alexandria database"}, "values": {"mean_charges_e": {"Nb": 1.56, "Fe": 0.65, "Pt": -0.74}, "charges_of_unlike_sites_e": {"Pt1": -0.59, "Pt2": -0.95, "Pt3": -0.67}, "mean_basin_volumes_Å3": {"Nb": 12.1, "Fe": 10.7, "Pt": 17.7}}, "ground_state": {"method": "r²SCAN", "program": "our DFT code", "energy_above_hull_meV_per_atom": 55, "magnetic_order": "ferromagnetic"}, "run_times": {"this_property": ["Our DFT code, r²SCAN single point with Bader charges (10 atoms, 768 k-points, spin-polarised): 53 s on 16 vCPUs (AMD EPYC)."]}}